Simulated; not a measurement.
{"material": "amorphous SiO₂/largely crystalline HfO₂ with an oxide layer of 75% V and 25% Mg", "family": "dipole layers between amorphous silica and largely crystalline hafnia", "design": {"dopant": "Mg", "codopant": "V", "share": 75}, "added_cations_1e14_per_cm2": {"Mg": 1.81, "V": 5.44}, "method": "Learned potentials made this structure. NEP89 quenched the two films, and PET-MAD relaxed them, and then, with every mass set to 25 u, melted the middle of the stack at 5000 K, held it at 3200 K for 4.5 ps, cooled it to 1400 K in 9 ps and then to 100 K, and relaxed it. r²SCAN at 500 eV (PAW, Γ point, dipole correction) then relaxed it for up to 12 steps, towards 0.12 eV/Å. Atoms tagged 0 stayed where the potentials put them, and those tagged 2 moved as one body. The undoped stacks' and crystalline oxides' values were calculated beforehand in the DFT code, with the same PAW files. A threshold shift is the vacuum step of a blank, which is the same stack with a layer of HfO₂, less this stack's.", "check_against_measurements": "This method missed its check: for six elements, differences between mean shifts were 0.32 V off, where 0.25 was allowed and predicting no change gives 0.44. That supports a large change's direction, and not its size. The other quantities are unchecked. No measured shift was compared for V.", "limits": "There is no silicon channel, gate metal or fixed charge, and the layer was put at the interface by hand. The potentials have no explicit long-range electrostatics. PET-MAD's energies favour large dipoles more than r²SCAN's do, so it probably exaggerates differences between layers. The slab's free faces can set its gap. The melt's height is fixed by an assumed volume for each oxide, which the added thickness mostly repeats.", "note": "This is one small glass. Its step scatters from glass to glass by 0.6 to 1.2 V, depending on the layer, so only the mean of many is a prediction. A state's shares are as the DFT code divides it among the atoms, and another division would give other shares.", "zero_of_the_shifts": "The blank only adds HfO₂ to HfO₂, which should shift nothing, yet its vacuum step lies 0.26 ± 0.05 V from that of the stack with no layer, for an unknown cause. So the zero of these shifts is unsure by about that much, and those from the blank were mostly more negative than the measured ones. This layer's mean shift is negative from the blank and positive from the stack with no layer, so the calculation doesn't show which way it moves a threshold.", "threshold_shift_of_all_cells_V": {"mean": -0.154, "standard_error": 0.07, "cells": 122, "mean_from_the_stack_with_no_layer": 0.121}, "r2SCAN": {"vacuum_step_hafnia_less_silica_eV": -1.683, "slab_gap_eV": 1.872, "highest_filled_state_shares": {"O": 0.93, "Si": 0.05, "Hf": 0.0, "V": 0.0, "Mg": 0.02}, "lowest_empty_state_shares": {"O": 0.24, "Si": 0.01, "Hf": 0.0, "V": 0.74, "Mg": 0.0}, "threshold_shift_V": 0.318, "largest_force_left_eV_per_angstrom": 0.084, "dopants": {"Mg": {"effective_coordination_number": 3.46, "oxygen_bond_angstrom": 1.951, "share_of_its_oxygens_on_Si": 0.43, "share_of_its_oxygens_on_Hf": 0.57}, "V": {"effective_coordination_number": 4.07, "oxygen_bond_angstrom": 1.742, "share_of_its_oxygens_on_Si": 0.29, "share_of_its_oxygens_on_Hf": 0.5}}, "Si_O_Si_bridges": 40, "oxygens_on_one_Si": 16, "O_O_bonds": 0}, "structure_from_the_learned_potentials": {"cell_angstrom": [10.5, 10.5, 30.0], "elements": "O O O O O Si Si O Si Si Si Si O O O O O O Si O O O Si O Si Si O Si Si O O O O O O Si O O O O Si O O O O Si Si Si O O O Si Si Si O O O O O O O Si O O O Si O O Si Si O O Hf O O O Hf Hf O O O O Hf O O Hf O O Hf O Hf O O O Hf O O O O O Hf Hf O O O O O O O Hf O O O O O O O Hf Hf Hf Hf O O O O O Hf O O Hf Hf O O Hf Hf O O Hf Hf O Hf Hf O O O O O V V O O O V V V O O O V Mg O O O O O Mg O O O", "tags": "0001110111010010110000111011001110100011000101001010110000100111100011111221121121211121112222111222211222222112111211222111222222121121121112211111111111111111111111111", "positions_angstrom": [[0.65, 7.372, 8.861], [7.923, 1.244, 9.09], [8.606, 9.774, 6.076], [0.53, 4.226, 16.383], [1.225, 10.005, 13.22], [7.704, 6.904, 10.259], [7.054, 9.508, 6.519], [6.293, 3.134, 9.831], [7.846, 2.841, 9.396], [5.573, 3.456, 11.253], [3.577, 5.791, 7.452], [1.085, 10.438, 14.792], [9.646, 9.429, 8.384], [1.666, 3.479, 5.524], [8.874, 7.982, 10.308], [0.365, 2.667, 7.623], [0.327, 5.828, 13.535], [4.806, 9.847, 12.351], [6.63, 6.561, 7.255], [2.725, 1.775, 7.146], [2.504, 6.864, 6.852], [7.392, 6.573, 8.699], [1.889, 1.564, 10.37], [0.657, 1.405, 11.393], [6.475, 1.926, 15.468], [6.426, 0.661, 8.827], [5.575, 0.328, 10.127], [8.296, 4.254, 11.856], [10.016, 9.482, 6.816], [9.395, 3.806, 5.752], [8.759, 3.252, 10.63], [8.327, 5.727, 11.17], [5.833, 5.897, 15.425], [0.58, 0.2, 6.633], [7.443, 1.028, 14.529], [1.262, 1.297, 7.636], [8.175, 3.65, 8.065], [7.003, 2.709, 5.825], [9.122, 3.774, 13.097], [4.344, 4.427, 10.904], [0.353, 3.848, 6.476], [1.536, 0.612, 9.064], [5.041, 6.431, 7.543], [3.119, 0.782, 11.031], [3.737, 4.37, 6.706], [10.003, 6.629, 14.677], [5.783, 1.675, 6.135], [3.136, 2.977, 6.141], [9.405, 8.054, 13.979], [4.432, 2.27, 5.408], [1.624, 1.461, 14.94], [7.929, 3.869, 6.478], [2.839, 4.637, 10.33], [0.239, 10.449, 12.007], [6.676, 9.743, 8.092], [6.801, 7.912, 6.35], [5.627, 1.62, 7.769], [6.175, 0.134, 5.693], [5.791, 7.636, 13.674], [0.434, 5.36, 7.093], [0.163, 8.031, 6.399], [10.205, 8.518, 9.601], [0.386, 9.34, 10.825], [5.099, 2.086, 12.0], [7.455, 9.303, 12.659], [0.928, 6.899, 7.306], [2.892, 5.455, 8.883], [7.207, 5.324, 6.368], [4.656, 0.649, 11.406], [1.914, 5.534, 13.194], [2.207, 3.132, 10.064], [2.054, 5.403, 11.545], [10.336, 2.444, 19.395], [1.542, 0.118, 22.579], [10.286, 8.223, 24.59], [1.942, 9.457, 15.697], [2.445, 7.536, 15.72], [3.289, 1.534, 23.063], [0.476, 7.118, 15.851], [4.5, 8.193, 15.985], [6.79, 0.164, 24.534], [5.019, 8.761, 19.075], [10.287, 6.783, 23.066], [4.669, 0.937, 18.79], [2.532, 7.932, 18.249], [8.651, 5.138, 20.444], [5.037, 7.897, 22.776], [8.565, 6.659, 19.07], [1.525, 10.366, 20.482], [6.966, 3.956, 20.583], [5.038, 9.37, 24.164], [8.549, 5.369, 22.58], [3.288, 0.165, 24.536], [8.535, 7.895, 22.778], [3.352, 2.436, 19.127], [2.959, 3.178, 17.111], [10.327, 3.882, 20.862], [6.784, 8.223, 24.592], [5.038, 2.649, 22.772], [6.79, 5.414, 24.535], [5.038, 4.12, 24.163], [1.488, 5.069, 20.51], [6.333, 7.519, 10.921], [10.291, 5.414, 24.54], [3.288, 5.415, 24.537], [3.289, 8.225, 24.59], [8.549, 0.117, 22.58], [1.54, 5.367, 22.58], [10.29, 0.163, 24.537], [6.711, 7.468, 19.162], [10.341, 1.188, 21.004], [8.539, 2.646, 22.778], [3.048, 6.625, 20.827], [7.132, 9.158, 20.172], [3.3, 3.996, 20.626], [1.538, 7.896, 22.779], [4.913, 6.343, 19.096], [5.051, 10.416, 20.354], [3.287, 6.785, 23.065], [6.786, 6.784, 23.066], [1.539, 9.37, 24.165], [3.308, 1.234, 20.936], [6.752, 6.437, 20.946], [1.502, 3.58, 18.983], [5.043, 0.122, 22.579], [10.29, 2.973, 24.587], [8.539, 9.369, 24.165], [6.787, 2.974, 24.589], [1.541, 2.646, 22.776], [1.541, 4.119, 24.164], [8.62, 10.402, 20.471], [3.291, 2.974, 24.589], [6.756, 1.197, 20.737], [5.155, 4.873, 20.482], [6.788, 1.536, 23.064], [10.371, 6.463, 20.979], [7.35, 9.022, 15.215], [8.542, 4.119, 24.164], [7.031, 2.581, 18.874], [2.79, 5.737, 16.637], [3.053, 2.768, 15.172], [10.29, 1.533, 23.063], [5.04, 5.37, 22.578], [5.135, 3.436, 19.006], [8.808, 3.67, 18.895], [1.508, 1.104, 18.966], [8.681, 5.87, 15.272], [6.004, 7.66, 15.636], [3.602, 7.734, 19.46], [10.338, 9.267, 19.994], [9.943, 10.368, 15.159], [7.082, 4.622, 17.414], [1.67, 4.696, 17.395], [8.596, 9.571, 14.235], [7.259, 4.955, 15.839], [7.084, 3.452, 15.05], [2.524, 4.174, 13.882], [4.883, 2.012, 15.095], [6.038, 8.559, 12.332], [10.372, 7.425, 19.22], [3.185, 9.187, 20.55], [6.808, 7.583, 17.123], [6.742, 1.831, 17.052], [1.019, 5.895, 18.674], [9.316, 0.276, 12.719], [8.874, 1.995, 13.631], [8.724, 1.155, 18.956], [2.658, 6.813, 13.894], [6.682, 4.107, 12.203]]}, "structure_after_r2SCAN": {"cell_angstrom": [10.5, 10.5, 30.0], "elements": "O O O O O Si Si O Si Si Si Si O O O O O O Si O O O Si O Si Si O Si Si O O O O O O Si O O O O Si O O O O Si Si Si O O O Si Si Si O O O O O O O Si O O O Si O O Si Si O O Hf O O O Hf Hf O O O O Hf O O Hf O O Hf O Hf O O O Hf O O O O O Hf Hf O O O O O O O Hf O O O O O O O Hf Hf Hf Hf O O O O O Hf O O Hf Hf O O Hf Hf O O Hf Hf O Hf Hf O O O O O V V O O O V V V O O O V Mg O O O O O Mg O O O", "tags": "0001110111010010110000111011001110100011000101001010110000100111100011111221121121211121112222111222211222222112111211222111222222121121121112211111111111111111111111111", "positions_angstrom": [[0.65, 7.372, 8.861], [7.923, 1.244, 9.09], [8.606, 9.774, 6.076], [0.808, 3.722, 16.218], [1.466, 9.74, 13.137], [7.718, 6.921, 10.25], [7.054, 9.508, 6.519], [6.314, 3.129, 9.836], [7.859, 2.835, 9.392], [5.594, 3.483, 11.246], [3.577, 5.791, 7.452], [1.406, 10.162, 14.718], [9.646, 9.429, 8.384], [1.666, 3.479, 5.524], [8.899, 7.989, 10.316], [0.365, 2.667, 7.623], [0.527, 5.691, 13.592], [4.94, 9.929, 12.434], [6.63, 6.561, 7.255], [2.725, 1.775, 7.146], [2.504, 6.864, 6.852], [7.392, 6.573, 8.699], [1.975, 1.53, 10.359], [0.824, 1.32, 11.478], [6.791, 1.772, 15.379], [6.426, 0.661, 8.827], [5.675, 0.318, 10.177], [8.313, 4.261, 11.844], [10.016, 9.482, 6.816], [9.395, 3.806, 5.752], [8.772, 3.214, 10.643], [8.325, 5.711, 11.122], [6.159, 5.865, 15.271], [0.58, 0.2, 6.633], [7.833, 0.995, 14.408], [1.262, 1.297, 7.636], [8.175, 3.65, 8.065], [7.003, 2.709, 5.825], [9.17, 3.802, 13.071], [4.406, 4.481, 10.86], [0.353, 3.848, 6.476], [1.536, 0.612, 9.064], [5.041, 6.431, 7.543], [3.212, 0.691, 10.933], [3.737, 4.37, 6.706], [10.234, 6.52, 14.728], [5.783, 1.675, 6.135], [3.136, 2.977, 6.141], [9.588, 7.921, 14.038], [4.432, 2.27, 5.408], [2.022, 1.163, 14.778], [7.929, 3.869, 6.478], [2.887, 4.623, 10.312], [0.471, 10.298, 11.994], [6.676, 9.743, 8.092], [6.801, 7.912, 6.35], [5.627, 1.62, 7.769], [6.175, 0.134, 5.693], [5.856, 7.72, 13.712], [0.434, 5.36, 7.093], [0.163, 8.031, 6.399], [10.219, 8.507, 9.582], [0.516, 9.269, 10.76], [5.052, 2.133, 11.983], [7.612, 9.255, 12.69], [0.928, 6.899, 7.306], [2.892, 5.455, 8.883], [7.207, 5.324, 6.368], [4.721, 0.656, 11.418], [2.092, 5.371, 13.196], [2.288, 3.096, 10.066], [2.113, 5.357, 11.539], [10.517, 1.719, 19.173], [1.803, -0.697, 22.416], [10.547, 7.408, 24.426], [2.254, 9.153, 15.602], [2.711, 7.22, 15.802], [3.55, 0.719, 22.899], [0.715, 6.921, 15.936], [4.729, 7.992, 16.11], [7.051, -0.65, 24.37], [5.252, 8.052, 18.958], [10.548, 5.968, 22.902], [5.199, 0.367, 18.753], [2.749, 7.355, 18.139], [8.838, 4.38, 20.256], [5.298, 7.082, 22.612], [8.858, 5.995, 18.996], [1.799, 9.659, 20.294], [7.136, 3.175, 20.462], [5.299, 8.556, 24.0], [8.81, 4.554, 22.416], [3.549, -0.65, 24.372], [8.796, 7.08, 22.614], [3.61, 1.762, 18.958], [3.26, 2.671, 16.964], [10.522, 3.116, 20.648], [7.045, 7.408, 24.428], [5.299, 1.834, 22.608], [7.051, 4.599, 24.371], [5.299, 3.305, 23.999], [1.701, 4.294, 20.351], [6.375, 7.553, 10.95], [10.552, 4.599, 24.376], [3.549, 4.601, 24.374], [3.55, 7.41, 24.426], [8.81, -0.698, 22.416], [1.802, 4.553, 22.416], [10.551, -0.652, 24.374], [6.965, 6.706, 18.908], [10.618, 0.447, 20.808], [8.8, 1.831, 22.614], [3.346, 5.832, 20.681], [7.391, 8.389, 20.009], [3.527, 3.214, 20.452], [1.799, 7.081, 22.615], [5.09, 5.683, 18.901], [5.351, 9.648, 20.248], [3.548, 5.97, 22.901], [7.047, 5.97, 22.902], [1.8, 8.555, 24.001], [3.572, 0.465, 20.736], [6.974, 5.66, 20.741], [1.706, 2.863, 18.781], [5.304, -0.693, 22.415], [10.551, 2.158, 24.423], [8.8, 8.554, 24.001], [7.048, 2.16, 24.425], [1.802, 1.831, 22.612], [1.802, 3.304, 24.001], [8.908, 9.589, 20.312], [3.552, 2.159, 24.425], [7.042, 0.4, 20.697], [5.361, 4.192, 20.295], [7.048, 0.721, 22.9], [10.636, 5.676, 20.823], [7.554, 9.048, 15.214], [8.803, 3.305, 24.0], [7.126, 1.721, 18.883], [3.008, 5.226, 16.437], [3.37, 2.537, 14.982], [10.551, 0.718, 22.899], [5.3, 4.555, 22.414], [5.354, 2.848, 18.778], [8.922, 2.922, 18.718], [1.798, 0.392, 18.772], [8.953, 5.723, 15.351], [6.247, 7.628, 15.61], [3.833, 7.037, 19.348], [10.635, 8.523, 19.847], [10.277, 10.172, 15.157], [7.199, 4.83, 17.487], [1.975, 4.114, 17.236], [8.853, 9.509, 14.25], [7.485, 4.907, 15.878], [7.304, 3.363, 15.199], [2.709, 3.952, 13.736], [5.218, 1.836, 14.929], [6.151, 8.613, 12.358], [10.649, 6.708, 19.071], [3.45, 8.425, 20.482], [7.175, 7.491, 17.027], [7.007, 1.438, 16.924], [1.358, 5.234, 18.561], [9.565, 0.109, 12.729], [9.16, 1.943, 13.346], [8.921, 0.375, 18.826], [2.889, 6.585, 13.946], [6.71, 4.094, 12.214]]}, "run_times": ["melt and quench of 2 cells with the learned potential PET-MAD, 64 runs (169 atoms): 4,422 to 5,879 s each on 4 vCPUs (AMD EPYC).", "r²SCAN relaxation, 128 runs (169 atoms): 109 to 1,428 s each on 16 vCPUs (AMD EPYC, Intel Xeon).", "HSE06 single point, 4 runs (169 atoms): 686 to 1,022 s each on 16 vCPUs (AMD EPYC)."]}